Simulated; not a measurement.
{"series": "Quadrupole couplings: single H atoms in oxygen vacancies in amorphous In–Zn oxides", "what_changes": "Zn's share of the cations, and the rate of cooling where the members' names differ in it", "about": "These values are gathered from the members' own records, and the series may have further members that aren't given here. A pair of members is compared in the methods that have both. The methods disagree on it if two put it in opposite orders, each by more than any stated margin, and it's otherwise too close to tell if one is within that margin. Signs are counted likewise. A percentage is null where the mean size is within the margin. Agreement between methods doesn't show that they're right.", "quantities": [{"quantity": "the mean over a film of the size of ²H's C_Q at an H on metal at charge +1, in MHz", "methods_and_checks": ["Plane-wave PAW DFT in VASP 6.6.1, with the potentials In_d, Ga_d_GW, Zn, O and H, at 450 eV, in a periodic amorphous cell of about 72 metal atoms, made self-consistent at the one k-point (¼, ¼, ¼). Each run begins with a rough one in PBEsol, which in a charged cell gives a BRMIX warning, as it starts from neutral atoms. Every run is a single point at a structure that r²SCAN relaxed in our DFT code, in a cell that a learned potential had quenched. A defect's structure is a minimum from a search about one site. It needn't be the lowest there, nor its charge the stable one. The cell has one defect for about 100 O, and a uniform background cancels any charge. Its O are matched to the perfect film's by the least movement, which also names any vacant site, and a distance from the defect is from the nearest of that site and its H. r²SCAN and LAK are meta-GGAs, and HSE06 is a screened hybrid. A quadrupole coupling, as NMR sees it, is C_Q = eQV_zz/h, where V_zz is the largest principal value in size of the electric field gradient at the nucleus, with the atoms at rest and no spin. η is that tensor's asymmetry, from 0 to 1, and near 1 the sign of C_Q means little. Q is 2.85783 for ²H, −25.58 for ¹⁷O, 772 for ¹¹⁵In, 107 for ⁷¹Ga and 122 for ⁶⁷Zn, in mb (Pyykkö, Mol. Phys. 116, 1328, 2018), the last good to 8%. The cores are frozen, so their polarisation is left out. The atoms described are any H, any hydroxyl's O, the nearest metal to any H on metal and, where electrons are trapped, the nearby metal or pair of metals whose spheres gain most s electrons in r²SCAN. Beside an H, those must also match the metals that hold the electrons in our DFT code. If that leaves no O or no metal, the most changed one is added, which is that within 4 Å whose 1s level the defect moves most, up or down. In, Ga and Zn count as bonded to O within 2.65, 2.35 and 2.5 Å, and to H within 2.45, 2.2 and 2.25, and H to O within 1.3. Against PySCF's r²SCAN with all electrons in 11 small molecules, the gradients at In, Ga and Zn were on average 10 to 12% too small with the usual potentials, and 2 to 4% with semicore ones, which free the next s and p shells. With either they were about 4% too small at O, and 3% too large at H. In four cells of amorphous InGaZnO₄, semicore potentials raised In's by 10%, Ga's by 9% and Zn's by 4%. No value here is corrected for that. In five defects' cells with the usual potentials, a cutoff of 600 eV or four k-points moved an element's in r²SCAN by under 1% on average. No larger cell was tried, and no second code has repeated a film. Against seven measured couplings of Zn, Ga and O in crystalline oxides and hydroxides, r²SCAN's median miss was 20%, which misses our bar of 15%, LAK's 20% and HSE06's 18%. r²SCAN's were 20 to 26% too small at three Ga, 43% at the one Zn, and up to 17% too large at three O. With semicore potentials, which we tried afterwards, its median miss was 18%. We found none at In or H, or in a film. Sites with no such form, which can be most of them, give no value. Two sites that lead to one form count once, and a quantity is over those that have it in all its methods. The methods share their atoms, so they can agree on a difference that is only the sample's scatter."], "members": [{"member": "In:Ga:Zn = 1:0:0, cooled at 30 K/ps", "note": "Over 21 values, with a standard error of about 0.003. In 4, the form leaves a lasting rearrangement of the film. In 1, the form lies over another that a wider search found at its site.", "r²SCAN": 0.047, "LAK": 0.049, "HSE06": 0.048}, {"member": "In:Ga:Zn = 5:0:1, cooled at 30 K/ps", "note": "Over 21 values, with a standard error of about 0.003. In 3, the form leaves a lasting rearrangement of the film. In 1, the form lies over another that a wider search found at its site.", "r²SCAN": 0.046, "LAK": 0.048, "HSE06": 0.048}, {"member": "In:Ga:Zn = 2:0:1, cooled at 30 K/ps", "note": "Over 24 values, with a standard error of about 0.003. In 7, the form leaves a lasting rearrangement of the film. In 3, the form relaxes to another structure in HSE06. In 2, the form lies over another that a wider search found at its site.", "r²SCAN": 0.052, "LAK": 0.054, "HSE06": 0.054}, {"member": "In:Ga:Zn = 1:0:1, cooled at 10 K/ps", "note": "Over 21 values, with a standard error of about 0.003. In 5, the form leaves a lasting rearrangement of the film. In 1, the form lies over another that a wider search found at its site. In 1, the form relaxes to another structure in HSE06.", "r²SCAN": 0.047, "LAK": 0.048, "HSE06": 0.049}, {"member": "In:Ga:Zn = 1:0:2, cooled at 10 K/ps", "note": "Over 21 values, with a standard error of about 0.002. In 4, the form leaves a lasting rearrangement of the film.", "r²SCAN": 0.047, "LAK": 0.049, "HSE06": 0.049}, {"member": "In:Ga:Zn = 1:0:3, cooled at 30 K/ps", "note": "Over 21 values, with a standard error of about 0.003. In 3, the form leaves a lasting rearrangement of the film. In 1, the form relaxes to another structure in HSE06. In 1, the form lies over another that a wider search found at its site.", "r²SCAN": 0.049, "LAK": 0.051, "HSE06": 0.051}, {"member": "In:Ga:Zn = 1:0:5, cooled at 30 K/ps", "note": "Over 19 values, with a standard error of about 0.003. In 2, the form leaves a lasting rearrangement of the film. In 2, the form lies over another that a wider search found at its site.", "r²SCAN": 0.048, "LAK": 0.05, "HSE06": 0.05}], "agreement": {"margin": 0.005, "all methods": {"on_each_member's_sign": {"agree": 7, "disagree": 0}, "on_each_pair's_order": {"agree": 1, "disagree": 0, "too_close_to_tell": 20}}, "LAK against r²SCAN": {"on_each_member's_sign": {"agree": 7, "disagree": 0}, "on_each_pair's_order": {"agree": 1, "disagree": 0, "too_close_to_tell": 20}, "mean_difference": 0.00186, "mean_absolute_difference_as_percent_of_the_mean_size": 3.9, "mean_absolute_difference_in_changes_between_members_as_percent_of_their_mean_size": null}, "HSE06 against r²SCAN": {"on_each_member's_sign": {"agree": 7, "disagree": 0}, "on_each_pair's_order": {"agree": 1, "disagree": 0, "too_close_to_tell": 20}, "mean_difference": 0.00186, "mean_absolute_difference_as_percent_of_the_mean_size": 3.9, "mean_absolute_difference_in_changes_between_members_as_percent_of_their_mean_size": null}}}, {"quantity": "the mean over a film of the size of ²H's C_Q at an H on metal at charge −1 (with two electrons trapped on metals), in MHz", "methods_and_checks": ["Plane-wave PAW DFT in VASP 6.6.1, with the potentials In_d, Ga_d_GW, Zn, O and H, at 450 eV, in a periodic amorphous cell of about 72 metal atoms, made self-consistent at the one k-point (¼, ¼, ¼). Each run begins with a rough one in PBEsol, which in a charged cell gives a BRMIX warning, as it starts from neutral atoms. Every run is a single point at a structure that r²SCAN relaxed in our DFT code, in a cell that a learned potential had quenched. A defect's structure is a minimum from a search about one site. It needn't be the lowest there, nor its charge the stable one. The cell has one defect for about 100 O, and a uniform background cancels any charge. Its O are matched to the perfect film's by the least movement, which also names any vacant site, and a distance from the defect is from the nearest of that site and its H. r²SCAN and LAK are meta-GGAs, and HSE06 is a screened hybrid. A quadrupole coupling, as NMR sees it, is C_Q = eQV_zz/h, where V_zz is the largest principal value in size of the electric field gradient at the nucleus, with the atoms at rest and no spin. η is that tensor's asymmetry, from 0 to 1, and near 1 the sign of C_Q means little. Q is 2.85783 for ²H, −25.58 for ¹⁷O, 772 for ¹¹⁵In, 107 for ⁷¹Ga and 122 for ⁶⁷Zn, in mb (Pyykkö, Mol. Phys. 116, 1328, 2018), the last good to 8%. The cores are frozen, so their polarisation is left out. The atoms described are any H, any hydroxyl's O, the nearest metal to any H on metal and, where electrons are trapped, the nearby metal or pair of metals whose spheres gain most s electrons in r²SCAN. Beside an H, those must also match the metals that hold the electrons in our DFT code. If that leaves no O or no metal, the most changed one is added, which is that within 4 Å whose 1s level the defect moves most, up or down. In, Ga and Zn count as bonded to O within 2.65, 2.35 and 2.5 Å, and to H within 2.45, 2.2 and 2.25, and H to O within 1.3. Against PySCF's r²SCAN with all electrons in 11 small molecules, the gradients at In, Ga and Zn were on average 10 to 12% too small with the usual potentials, and 2 to 4% with semicore ones, which free the next s and p shells. With either they were about 4% too small at O, and 3% too large at H. In four cells of amorphous InGaZnO₄, semicore potentials raised In's by 10%, Ga's by 9% and Zn's by 4%. No value here is corrected for that. In five defects' cells with the usual potentials, a cutoff of 600 eV or four k-points moved an element's in r²SCAN by under 1% on average. No larger cell was tried, and no second code has repeated a film. Against seven measured couplings of Zn, Ga and O in crystalline oxides and hydroxides, r²SCAN's median miss was 20%, which misses our bar of 15%, LAK's 20% and HSE06's 18%. r²SCAN's were 20 to 26% too small at three Ga, 43% at the one Zn, and up to 17% too large at three O. With semicore potentials, which we tried afterwards, its median miss was 18%. We found none at In or H, or in a film. Sites with no such form, which can be most of them, give no value. Two sites that lead to one form count once, and a quantity is over those that have it in all its methods. The methods share their atoms, so they can agree on a difference that is only the sample's scatter."], "members": [{"member": "In:Ga:Zn = 1:0:0, cooled at 30 K/ps", "note": "Over 9 values, with a standard error of about 0.003. In 8, the form is shallow in r²SCAN, and may ionise in a larger cell. In 9, the form is of a sort that in HSE06 is almost never as stable as charge +1, except in Ga-rich films with no In. In 1, the form relaxes to another structure in HSE06. In 3, the form lies over another that a wider search found at its site. In 2, the form leaves a lasting rearrangement of the film.", "r²SCAN": 0.046, "LAK": 0.048, "HSE06": 0.047}, {"member": "In:Ga:Zn = 5:0:1, cooled at 30 K/ps", "note": "Over 13 values, with a standard error of about 0.005. In 10, the form is shallow in r²SCAN, and may ionise in a larger cell. In 3, the form lies over another that a wider search found at its site. In 13, the form is of a sort that in HSE06 is almost never as stable as charge +1, except in Ga-rich films with no In. In 4, the form relaxes to another structure in HSE06.", "r²SCAN": 0.052, "LAK": 0.054, "HSE06": 0.053}, {"member": "In:Ga:Zn = 2:0:1, cooled at 30 K/ps", "note": "Over 22 values, with a standard error of about 0.003. In 20, the form is shallow in r²SCAN, and may ionise in a larger cell. In 7, the form leaves a lasting rearrangement of the film. In 22, the form is of a sort that in HSE06 is almost never as stable as charge +1, except in Ga-rich films with no In. In 6, the form relaxes to another structure in HSE06. In 12, the form lies over another that a wider search found at its site.", "r²SCAN": 0.048, "LAK": 0.05, "HSE06": 0.05}, {"member": "In:Ga:Zn = 1:0:1, cooled at 10 K/ps", "note": "Over 18 values, with a standard error of about 0.003. In 17, the form is shallow in r²SCAN, and may ionise in a larger cell. In 18, the form is of a sort that in HSE06 is almost never as stable as charge +1, except in Ga-rich films with no In. In 2, the form relaxes to another structure in HSE06. In 8, the form lies over another that a wider search found at its site.", "r²SCAN": 0.056, "LAK": 0.058, "HSE06": 0.058}, {"member": "In:Ga:Zn = 1:0:2, cooled at 10 K/ps", "note": "Over 24 values, with a standard error of about 0.003. In 22, the form is shallow in r²SCAN, and may ionise in a larger cell. In 24, the form is of a sort that in HSE06 is almost never as stable as charge +1, except in Ga-rich films with no In. In 9, the form lies over another that a wider search found at its site. In 4, the form leaves a lasting rearrangement of the film.", "r²SCAN": 0.052, "LAK": 0.053, "HSE06": 0.054}, {"member": "In:Ga:Zn = 1:0:3, cooled at 30 K/ps", "note": "Over 27 values, with a standard error of about 0.003. In 26, the form is shallow in r²SCAN, and may ionise in a larger cell. In 16, the form lies over another that a wider search found at its site. In 27, the form is of a sort that in HSE06 is almost never as stable as charge +1, except in Ga-rich films with no In. In 1, the form relaxes to another structure in HSE06. In 3, the form leaves a lasting rearrangement of the film.", "r²SCAN": 0.063, "LAK": 0.065, "HSE06": 0.065}, {"member": "In:Ga:Zn = 1:0:5, cooled at 30 K/ps", "note": "Over 19 values, with a standard error of about 0.004. In 16, the form is shallow in r²SCAN, and may ionise in a larger cell. In 19, the form is of a sort that in HSE06 is almost never as stable as charge +1, except in Ga-rich films with no In. In 7, the form lies over another that a wider search found at its site. In 2, the form leaves a lasting rearrangement of the film.", "r²SCAN": 0.055, "LAK": 0.057, "HSE06": 0.057}], "agreement": {"margin": 0.007, "all methods": {"on_each_member's_sign": {"agree": 7, "disagree": 0}, "on_each_pair's_order": {"agree": 8, "disagree": 0, "too_close_to_tell": 13}}, "LAK against r²SCAN": {"on_each_member's_sign": {"agree": 7, "disagree": 0}, "on_each_pair's_order": {"agree": 8, "disagree": 0, "too_close_to_tell": 13}, "mean_difference": 0.00186, "mean_absolute_difference_as_percent_of_the_mean_size": 3.5, "mean_absolute_difference_in_changes_between_members_as_percent_of_their_mean_size": null}, "HSE06 against r²SCAN": {"on_each_member's_sign": {"agree": 7, "disagree": 0}, "on_each_pair's_order": {"agree": 8, "disagree": 0, "too_close_to_tell": 13}, "mean_difference": 0.00171, "mean_absolute_difference_as_percent_of_the_mean_size": 3.2, "mean_absolute_difference_in_changes_between_members_as_percent_of_their_mean_size": null}}}, {"quantity": "the mean over a film of the size of ¹¹⁵In's C_Q at a metal with a share of the trapped electrons at charge −1 (with two electrons trapped on metals), in MHz", "methods_and_checks": ["Plane-wave PAW DFT in VASP 6.6.1, with the potentials In_d, Ga_d_GW, Zn, O and H, at 450 eV, in a periodic amorphous cell of about 72 metal atoms, made self-consistent at the one k-point (¼, ¼, ¼). Each run begins with a rough one in PBEsol, which in a charged cell gives a BRMIX warning, as it starts from neutral atoms. Every run is a single point at a structure that r²SCAN relaxed in our DFT code, in a cell that a learned potential had quenched. A defect's structure is a minimum from a search about one site. It needn't be the lowest there, nor its charge the stable one. The cell has one defect for about 100 O, and a uniform background cancels any charge. Its O are matched to the perfect film's by the least movement, which also names any vacant site, and a distance from the defect is from the nearest of that site and its H. r²SCAN and LAK are meta-GGAs, and HSE06 is a screened hybrid. A quadrupole coupling, as NMR sees it, is C_Q = eQV_zz/h, where V_zz is the largest principal value in size of the electric field gradient at the nucleus, with the atoms at rest and no spin. η is that tensor's asymmetry, from 0 to 1, and near 1 the sign of C_Q means little. Q is 2.85783 for ²H, −25.58 for ¹⁷O, 772 for ¹¹⁵In, 107 for ⁷¹Ga and 122 for ⁶⁷Zn, in mb (Pyykkö, Mol. Phys. 116, 1328, 2018), the last good to 8%. The cores are frozen, so their polarisation is left out. The atoms described are any H, any hydroxyl's O, the nearest metal to any H on metal and, where electrons are trapped, the nearby metal or pair of metals whose spheres gain most s electrons in r²SCAN. Beside an H, those must also match the metals that hold the electrons in our DFT code. If that leaves no O or no metal, the most changed one is added, which is that within 4 Å whose 1s level the defect moves most, up or down. In, Ga and Zn count as bonded to O within 2.65, 2.35 and 2.5 Å, and to H within 2.45, 2.2 and 2.25, and H to O within 1.3. Against PySCF's r²SCAN with all electrons in 11 small molecules, the gradients at In, Ga and Zn were on average 10 to 12% too small with the usual potentials, and 2 to 4% with semicore ones, which free the next s and p shells. With either they were about 4% too small at O, and 3% too large at H. In four cells of amorphous InGaZnO₄, semicore potentials raised In's by 10%, Ga's by 9% and Zn's by 4%. No value here is corrected for that. In five defects' cells with the usual potentials, a cutoff of 600 eV or four k-points moved an element's in r²SCAN by under 1% on average. No larger cell was tried, and no second code has repeated a film. Against seven measured couplings of Zn, Ga and O in crystalline oxides and hydroxides, r²SCAN's median miss was 20%, which misses our bar of 15%, LAK's 20% and HSE06's 18%. r²SCAN's were 20 to 26% too small at three Ga, 43% at the one Zn, and up to 17% too large at three O. With semicore potentials, which we tried afterwards, its median miss was 18%. We found none at In or H, or in a film. Sites with no such form, which can be most of them, give no value. Two sites that lead to one form count once, and a quantity is over those that have it in all its methods. The methods share their atoms, so they can agree on a difference that is only the sample's scatter."], "members": [{"member": "In:Ga:Zn = 1:0:0, cooled at 30 K/ps", "note": "Over 17 values, with a standard error of about 18. In 15, the form is shallow in r²SCAN, and may ionise in a larger cell. In 17, the form is of a sort that in HSE06 is almost never as stable as charge +1, except in Ga-rich films with no In. In 2, the form relaxes to another structure in HSE06. In 6, the form lies over another that a wider search found at its site. In 3, the form leaves a lasting rearrangement of the film.", "r²SCAN": 221.0, "LAK": 229.0, "HSE06": 235.0}, {"member": "In:Ga:Zn = 5:0:1, cooled at 30 K/ps", "note": "Over 21 values, with a standard error of about 15. In 15, the form is shallow in r²SCAN, and may ionise in a larger cell. In 4, the form lies over another that a wider search found at its site. In 21, the form is of a sort that in HSE06 is almost never as stable as charge +1, except in Ga-rich films with no In. In 6, the form relaxes to another structure in HSE06.", "r²SCAN": 243.0, "LAK": 253.0, "HSE06": 259.0}, {"member": "In:Ga:Zn = 2:0:1, cooled at 30 K/ps", "note": "Over 32 values, with a standard error of about 16. In 28, the form is shallow in r²SCAN, and may ionise in a larger cell. In 8, the form leaves a lasting rearrangement of the film. In 32, the form is of a sort that in HSE06 is almost never as stable as charge +1, except in Ga-rich films with no In. In 8, the form relaxes to another structure in HSE06. In 14, the form lies over another that a wider search found at its site.", "r²SCAN": 237.0, "LAK": 246.0, "HSE06": 254.0}, {"member": "In:Ga:Zn = 1:0:1, cooled at 10 K/ps", "note": "Over 20 values, with a standard error of about 27. In 19, the form is shallow in r²SCAN, and may ionise in a larger cell. In 20, the form is of a sort that in HSE06 is almost never as stable as charge +1, except in Ga-rich films with no In. In 3, the form relaxes to another structure in HSE06. In 8, the form lies over another that a wider search found at its site.", "r²SCAN": 263.0, "LAK": 273.0, "HSE06": 282.0}, {"member": "In:Ga:Zn = 1:0:2, cooled at 10 K/ps", "note": "Over 21 values, with a standard error of about 14. In 20, the form is shallow in r²SCAN, and may ionise in a larger cell. In 21, the form is of a sort that in HSE06 is almost never as stable as charge +1, except in Ga-rich films with no In. In 8, the form lies over another that a wider search found at its site. In 4, the form leaves a lasting rearrangement of the film.", "r²SCAN": 258.0, "LAK": 263.0, "HSE06": 274.0}, {"member": "In:Ga:Zn = 1:0:3, cooled at 30 K/ps", "note": "Over 21 values, with a standard error of about 18. In 21, the form is shallow in r²SCAN, and may ionise in a larger cell. In 14, the form lies over another that a wider search found at its site. In 21, the form is of a sort that in HSE06 is almost never as stable as charge +1, except in Ga-rich films with no In. In 1, the form relaxes to another structure in HSE06. In 2, the form leaves a lasting rearrangement of the film.", "r²SCAN": 242.0, "LAK": 253.0, "HSE06": 262.0}, {"member": "In:Ga:Zn = 1:0:5, cooled at 30 K/ps", "note": "Over 10 values, with a standard error of about 33. In 9, the form is shallow in r²SCAN, and may ionise in a larger cell. In 10, the form is of a sort that in HSE06 is almost never as stable as charge +1, except in Ga-rich films with no In. In 2, the form leaves a lasting rearrangement of the film. In 2, the form lies over another that a wider search found at its site.", "r²SCAN": 287.0, "LAK": 297.0, "HSE06": 308.0}], "agreement": {"margin": 46.0, "all methods": {"on_each_member's_sign": {"agree": 7, "disagree": 0}, "on_each_pair's_order": {"agree": 2, "disagree": 0, "too_close_to_tell": 19}}, "LAK against r²SCAN": {"on_each_member's_sign": {"agree": 7, "disagree": 0}, "on_each_pair's_order": {"agree": 2, "disagree": 0, "too_close_to_tell": 19}, "mean_difference": 9.0, "mean_absolute_difference_as_percent_of_the_mean_size": 3.6, "mean_absolute_difference_in_changes_between_members_as_percent_of_their_mean_size": null}, "HSE06 against r²SCAN": {"on_each_member's_sign": {"agree": 7, "disagree": 0}, "on_each_pair's_order": {"agree": 2, "disagree": 0, "too_close_to_tell": 19}, "mean_difference": 17.6, "mean_absolute_difference_as_percent_of_the_mean_size": 7.0, "mean_absolute_difference_in_changes_between_members_as_percent_of_their_mean_size": null}}}, {"quantity": "the mean over a film of the size of ¹¹⁵In's C_Q at the nearest metal to an H on metal at charge +1, in MHz", "methods_and_checks": ["Plane-wave PAW DFT in VASP 6.6.1, with the potentials In_d, Ga_d_GW, Zn, O and H, at 450 eV, in a periodic amorphous cell of about 72 metal atoms, made self-consistent at the one k-point (¼, ¼, ¼). Each run begins with a rough one in PBEsol, which in a charged cell gives a BRMIX warning, as it starts from neutral atoms. Every run is a single point at a structure that r²SCAN relaxed in our DFT code, in a cell that a learned potential had quenched. A defect's structure is a minimum from a search about one site. It needn't be the lowest there, nor its charge the stable one. The cell has one defect for about 100 O, and a uniform background cancels any charge. Its O are matched to the perfect film's by the least movement, which also names any vacant site, and a distance from the defect is from the nearest of that site and its H. r²SCAN and LAK are meta-GGAs, and HSE06 is a screened hybrid. A quadrupole coupling, as NMR sees it, is C_Q = eQV_zz/h, where V_zz is the largest principal value in size of the electric field gradient at the nucleus, with the atoms at rest and no spin. η is that tensor's asymmetry, from 0 to 1, and near 1 the sign of C_Q means little. Q is 2.85783 for ²H, −25.58 for ¹⁷O, 772 for ¹¹⁵In, 107 for ⁷¹Ga and 122 for ⁶⁷Zn, in mb (Pyykkö, Mol. Phys. 116, 1328, 2018), the last good to 8%. The cores are frozen, so their polarisation is left out. The atoms described are any H, any hydroxyl's O, the nearest metal to any H on metal and, where electrons are trapped, the nearby metal or pair of metals whose spheres gain most s electrons in r²SCAN. Beside an H, those must also match the metals that hold the electrons in our DFT code. If that leaves no O or no metal, the most changed one is added, which is that within 4 Å whose 1s level the defect moves most, up or down. In, Ga and Zn count as bonded to O within 2.65, 2.35 and 2.5 Å, and to H within 2.45, 2.2 and 2.25, and H to O within 1.3. Against PySCF's r²SCAN with all electrons in 11 small molecules, the gradients at In, Ga and Zn were on average 10 to 12% too small with the usual potentials, and 2 to 4% with semicore ones, which free the next s and p shells. With either they were about 4% too small at O, and 3% too large at H. In four cells of amorphous InGaZnO₄, semicore potentials raised In's by 10%, Ga's by 9% and Zn's by 4%. No value here is corrected for that. In five defects' cells with the usual potentials, a cutoff of 600 eV or four k-points moved an element's in r²SCAN by under 1% on average. No larger cell was tried, and no second code has repeated a film. Against seven measured couplings of Zn, Ga and O in crystalline oxides and hydroxides, r²SCAN's median miss was 20%, which misses our bar of 15%, LAK's 20% and HSE06's 18%. r²SCAN's were 20 to 26% too small at three Ga, 43% at the one Zn, and up to 17% too large at three O. With semicore potentials, which we tried afterwards, its median miss was 18%. We found none at In or H, or in a film. Sites with no such form, which can be most of them, give no value. Two sites that lead to one form count once, and a quantity is over those that have it in all its methods. The methods share their atoms, so they can agree on a difference that is only the sample's scatter."], "members": [{"member": "In:Ga:Zn = 1:0:0, cooled at 30 K/ps", "note": "Over 21 values, with a standard error of about 17. In 4, the form leaves a lasting rearrangement of the film. In 1, the form lies over another that a wider search found at its site.", "r²SCAN": 195.0, "LAK": 193.0, "HSE06": 205.0}, {"member": "In:Ga:Zn = 5:0:1, cooled at 30 K/ps", "note": "Over 14 values, with a standard error of about 21. In 1, the form leaves a lasting rearrangement of the film. In 1, the form lies over another that a wider search found at its site.", "r²SCAN": 208.0, "LAK": 206.0, "HSE06": 218.0}, {"member": "In:Ga:Zn = 2:0:1, cooled at 30 K/ps", "note": "Over 17 values, with a standard error of about 14. In 6, the form leaves a lasting rearrangement of the film. In 3, the form relaxes to another structure in HSE06. In 1, the form lies over another that a wider search found at its site.", "r²SCAN": 203.0, "LAK": 202.0, "HSE06": 213.0}, {"member": "In:Ga:Zn = 1:0:1, cooled at 10 K/ps", "note": "Over 7 values, with a standard error of about 17. In 2, the form leaves a lasting rearrangement of the film. In 1, the form lies over another that a wider search found at its site.", "r²SCAN": 207.0, "LAK": 205.0, "HSE06": 216.0}], "agreement": {"margin": 29.0, "all methods": {"on_each_member's_sign": {"agree": 4, "disagree": 0}, "on_each_pair's_order": {"agree": 0, "disagree": 0, "too_close_to_tell": 6}}, "LAK against r²SCAN": {"on_each_member's_sign": {"agree": 4, "disagree": 0}, "on_each_pair's_order": {"agree": 0, "disagree": 0, "too_close_to_tell": 6}, "mean_difference": -1.75, "mean_absolute_difference_as_percent_of_the_mean_size": 0.9, "mean_absolute_difference_in_changes_between_members_as_percent_of_their_mean_size": null}, "HSE06 against r²SCAN": {"on_each_member's_sign": {"agree": 4, "disagree": 0}, "on_each_pair's_order": {"agree": 0, "disagree": 0, "too_close_to_tell": 6}, "mean_difference": 9.75, "mean_absolute_difference_as_percent_of_the_mean_size": 4.8, "mean_absolute_difference_in_changes_between_members_as_percent_of_their_mean_size": null}}}, {"quantity": "the mean over a film of the size of ¹¹⁵In's C_Q at the nearest metal to an H on metal at charge −1 (with two electrons trapped on metals), in MHz", "methods_and_checks": ["Plane-wave PAW DFT in VASP 6.6.1, with the potentials In_d, Ga_d_GW, Zn, O and H, at 450 eV, in a periodic amorphous cell of about 72 metal atoms, made self-consistent at the one k-point (¼, ¼, ¼). Each run begins with a rough one in PBEsol, which in a charged cell gives a BRMIX warning, as it starts from neutral atoms. Every run is a single point at a structure that r²SCAN relaxed in our DFT code, in a cell that a learned potential had quenched. A defect's structure is a minimum from a search about one site. It needn't be the lowest there, nor its charge the stable one. The cell has one defect for about 100 O, and a uniform background cancels any charge. Its O are matched to the perfect film's by the least movement, which also names any vacant site, and a distance from the defect is from the nearest of that site and its H. r²SCAN and LAK are meta-GGAs, and HSE06 is a screened hybrid. A quadrupole coupling, as NMR sees it, is C_Q = eQV_zz/h, where V_zz is the largest principal value in size of the electric field gradient at the nucleus, with the atoms at rest and no spin. η is that tensor's asymmetry, from 0 to 1, and near 1 the sign of C_Q means little. Q is 2.85783 for ²H, −25.58 for ¹⁷O, 772 for ¹¹⁵In, 107 for ⁷¹Ga and 122 for ⁶⁷Zn, in mb (Pyykkö, Mol. Phys. 116, 1328, 2018), the last good to 8%. The cores are frozen, so their polarisation is left out. The atoms described are any H, any hydroxyl's O, the nearest metal to any H on metal and, where electrons are trapped, the nearby metal or pair of metals whose spheres gain most s electrons in r²SCAN. Beside an H, those must also match the metals that hold the electrons in our DFT code. If that leaves no O or no metal, the most changed one is added, which is that within 4 Å whose 1s level the defect moves most, up or down. In, Ga and Zn count as bonded to O within 2.65, 2.35 and 2.5 Å, and to H within 2.45, 2.2 and 2.25, and H to O within 1.3. Against PySCF's r²SCAN with all electrons in 11 small molecules, the gradients at In, Ga and Zn were on average 10 to 12% too small with the usual potentials, and 2 to 4% with semicore ones, which free the next s and p shells. With either they were about 4% too small at O, and 3% too large at H. In four cells of amorphous InGaZnO₄, semicore potentials raised In's by 10%, Ga's by 9% and Zn's by 4%. No value here is corrected for that. In five defects' cells with the usual potentials, a cutoff of 600 eV or four k-points moved an element's in r²SCAN by under 1% on average. No larger cell was tried, and no second code has repeated a film. Against seven measured couplings of Zn, Ga and O in crystalline oxides and hydroxides, r²SCAN's median miss was 20%, which misses our bar of 15%, LAK's 20% and HSE06's 18%. r²SCAN's were 20 to 26% too small at three Ga, 43% at the one Zn, and up to 17% too large at three O. With semicore potentials, which we tried afterwards, its median miss was 18%. We found none at In or H, or in a film. Sites with no such form, which can be most of them, give no value. Two sites that lead to one form count once, and a quantity is over those that have it in all its methods. The methods share their atoms, so they can agree on a difference that is only the sample's scatter."], "members": [{"member": "In:Ga:Zn = 1:0:0, cooled at 30 K/ps", "note": "Over 9 values, with a standard error of about 33. In 8, the form is shallow in r²SCAN, and may ionise in a larger cell. In 9, the form is of a sort that in HSE06 is almost never as stable as charge +1, except in Ga-rich films with no In. In 1, the form relaxes to another structure in HSE06. In 3, the form lies over another that a wider search found at its site. In 2, the form leaves a lasting rearrangement of the film.", "r²SCAN": 286.0, "LAK": 284.0, "HSE06": 299.0}, {"member": "In:Ga:Zn = 5:0:1, cooled at 30 K/ps", "note": "Over 11 values, with a standard error of about 31. In 8, the form is shallow in r²SCAN, and may ionise in a larger cell. In 2, the form lies over another that a wider search found at its site. In 11, the form is of a sort that in HSE06 is almost never as stable as charge +1, except in Ga-rich films with no In. In 3, the form relaxes to another structure in HSE06.", "r²SCAN": 296.0, "LAK": 294.0, "HSE06": 311.0}, {"member": "In:Ga:Zn = 2:0:1, cooled at 30 K/ps", "note": "Over 12 values, with a standard error of about 32. In 12, the form is shallow in r²SCAN, and may ionise in a larger cell. In 3, the form leaves a lasting rearrangement of the film. In 12, the form is of a sort that in HSE06 is almost never as stable as charge +1, except in Ga-rich films with no In. In 3, the form relaxes to another structure in HSE06. In 5, the form lies over another that a wider search found at its site.", "r²SCAN": 260.0, "LAK": 257.0, "HSE06": 274.0}, {"member": "In:Ga:Zn = 1:0:1, cooled at 10 K/ps", "note": "Over 5 values, with a standard error of about 65. In 5, the form is shallow in r²SCAN, and may ionise in a larger cell. In 5, the form is of a sort that in HSE06 is almost never as stable as charge +1, except in Ga-rich films with no In. In 1, the form relaxes to another structure in HSE06. In 2, the form lies over another that a wider search found at its site.", "r²SCAN": 253.0, "LAK": 251.0, "HSE06": 263.0}], "agreement": {"margin": 92.0, "all methods": {"on_each_member's_sign": {"agree": 4, "disagree": 0}, "on_each_pair's_order": {"agree": 0, "disagree": 0, "too_close_to_tell": 6}}, "LAK against r²SCAN": {"on_each_member's_sign": {"agree": 4, "disagree": 0}, "on_each_pair's_order": {"agree": 0, "disagree": 0, "too_close_to_tell": 6}, "mean_difference": -2.25, "mean_absolute_difference_as_percent_of_the_mean_size": 0.8, "mean_absolute_difference_in_changes_between_members_as_percent_of_their_mean_size": null}, "HSE06 against r²SCAN": {"on_each_member's_sign": {"agree": 4, "disagree": 0}, "on_each_pair's_order": {"agree": 0, "disagree": 0, "too_close_to_tell": 6}, "mean_difference": 13.0, "mean_absolute_difference_as_percent_of_the_mean_size": 4.7, "mean_absolute_difference_in_changes_between_members_as_percent_of_their_mean_size": null}}}, {"quantity": "the mean over a film of the size of ¹⁷O's C_Q at the most changed O within 4 Å at charge +1, in MHz", "methods_and_checks": ["Plane-wave PAW DFT in VASP 6.6.1, with the potentials In_d, Ga_d_GW, Zn, O and H, at 450 eV, in a periodic amorphous cell of about 72 metal atoms, made self-consistent at the one k-point (¼, ¼, ¼). Each run begins with a rough one in PBEsol, which in a charged cell gives a BRMIX warning, as it starts from neutral atoms. Every run is a single point at a structure that r²SCAN relaxed in our DFT code, in a cell that a learned potential had quenched. A defect's structure is a minimum from a search about one site. It needn't be the lowest there, nor its charge the stable one. The cell has one defect for about 100 O, and a uniform background cancels any charge. Its O are matched to the perfect film's by the least movement, which also names any vacant site, and a distance from the defect is from the nearest of that site and its H. r²SCAN and LAK are meta-GGAs, and HSE06 is a screened hybrid. A quadrupole coupling, as NMR sees it, is C_Q = eQV_zz/h, where V_zz is the largest principal value in size of the electric field gradient at the nucleus, with the atoms at rest and no spin. η is that tensor's asymmetry, from 0 to 1, and near 1 the sign of C_Q means little. Q is 2.85783 for ²H, −25.58 for ¹⁷O, 772 for ¹¹⁵In, 107 for ⁷¹Ga and 122 for ⁶⁷Zn, in mb (Pyykkö, Mol. Phys. 116, 1328, 2018), the last good to 8%. The cores are frozen, so their polarisation is left out. The atoms described are any H, any hydroxyl's O, the nearest metal to any H on metal and, where electrons are trapped, the nearby metal or pair of metals whose spheres gain most s electrons in r²SCAN. Beside an H, those must also match the metals that hold the electrons in our DFT code. If that leaves no O or no metal, the most changed one is added, which is that within 4 Å whose 1s level the defect moves most, up or down. In, Ga and Zn count as bonded to O within 2.65, 2.35 and 2.5 Å, and to H within 2.45, 2.2 and 2.25, and H to O within 1.3. Against PySCF's r²SCAN with all electrons in 11 small molecules, the gradients at In, Ga and Zn were on average 10 to 12% too small with the usual potentials, and 2 to 4% with semicore ones, which free the next s and p shells. With either they were about 4% too small at O, and 3% too large at H. In four cells of amorphous InGaZnO₄, semicore potentials raised In's by 10%, Ga's by 9% and Zn's by 4%. No value here is corrected for that. In five defects' cells with the usual potentials, a cutoff of 600 eV or four k-points moved an element's in r²SCAN by under 1% on average. No larger cell was tried, and no second code has repeated a film. Against seven measured couplings of Zn, Ga and O in crystalline oxides and hydroxides, r²SCAN's median miss was 20%, which misses our bar of 15%, LAK's 20% and HSE06's 18%. r²SCAN's were 20 to 26% too small at three Ga, 43% at the one Zn, and up to 17% too large at three O. With semicore potentials, which we tried afterwards, its median miss was 18%. We found none at In or H, or in a film. Sites with no such form, which can be most of them, give no value. Two sites that lead to one form count once, and a quantity is over those that have it in all its methods. The methods share their atoms, so they can agree on a difference that is only the sample's scatter."], "members": [{"member": "In:Ga:Zn = 1:0:0, cooled at 30 K/ps", "note": "Over 21 values, with a standard error of about 0.34. In 4, the form leaves a lasting rearrangement of the film. In 1, the form lies over another that a wider search found at its site.", "r²SCAN": 3.49, "LAK": 3.24, "HSE06": 3.69}, {"member": "In:Ga:Zn = 5:0:1, cooled at 30 K/ps", "note": "Over 21 values, with a standard error of about 0.30. In 3, the form leaves a lasting rearrangement of the film. In 1, the form lies over another that a wider search found at its site.", "r²SCAN": 2.9, "LAK": 2.7, "HSE06": 3.06}, {"member": "In:Ga:Zn = 2:0:1, cooled at 30 K/ps", "note": "Over 24 values, with a standard error of about 0.27. In 7, the form leaves a lasting rearrangement of the film. In 3, the form relaxes to another structure in HSE06. In 2, the form lies over another that a wider search found at its site.", "r²SCAN": 2.9, "LAK": 2.7, "HSE06": 3.05}, {"member": "In:Ga:Zn = 1:0:1, cooled at 10 K/ps", "note": "Over 21 values, with a standard error of about 0.22. In 5, the form leaves a lasting rearrangement of the film. In 1, the form lies over another that a wider search found at its site. In 1, the form relaxes to another structure in HSE06.", "r²SCAN": 2.93, "LAK": 2.78, "HSE06": 3.07}, {"member": "In:Ga:Zn = 1:0:2, cooled at 10 K/ps", "note": "Over 21 values, with a standard error of about 0.31. In 4, the form leaves a lasting rearrangement of the film.", "r²SCAN": 3.08, "LAK": 2.9, "HSE06": 3.23}, {"member": "In:Ga:Zn = 1:0:3, cooled at 30 K/ps", "note": "Over 21 values, with a standard error of about 0.22. In 3, the form leaves a lasting rearrangement of the film. In 1, the form relaxes to another structure in HSE06. In 1, the form lies over another that a wider search found at its site.", "r²SCAN": 2.89, "LAK": 2.76, "HSE06": 3.0}, {"member": "In:Ga:Zn = 1:0:5, cooled at 30 K/ps", "note": "Over 19 values, with a standard error of about 0.31. In 2, the form leaves a lasting rearrangement of the film. In 2, the form lies over another that a wider search found at its site.", "r²SCAN": 2.82, "LAK": 2.66, "HSE06": 2.93}], "agreement": {"margin": 0.48, "all methods": {"on_each_member's_sign": {"agree": 7, "disagree": 0}, "on_each_pair's_order": {"agree": 3, "disagree": 0, "too_close_to_tell": 18}}, "LAK against r²SCAN": {"on_each_member's_sign": {"agree": 7, "disagree": 0}, "on_each_pair's_order": {"agree": 3, "disagree": 0, "too_close_to_tell": 18}, "mean_difference": -0.181, "mean_absolute_difference_as_percent_of_the_mean_size": 6.0, "mean_absolute_difference_in_changes_between_members_as_percent_of_their_mean_size": null}, "HSE06 against r²SCAN": {"on_each_member's_sign": {"agree": 7, "disagree": 0}, "on_each_pair's_order": {"agree": 5, "disagree": 0, "too_close_to_tell": 16}, "mean_difference": 0.146, "mean_absolute_difference_as_percent_of_the_mean_size": 4.9, "mean_absolute_difference_in_changes_between_members_as_percent_of_their_mean_size": null}}}, {"quantity": "the mean over a film of the size of ¹⁷O's C_Q at the most changed O within 4 Å at charge −1 (with two electrons trapped on metals), in MHz", "methods_and_checks": ["Plane-wave PAW DFT in VASP 6.6.1, with the potentials In_d, Ga_d_GW, Zn, O and H, at 450 eV, in a periodic amorphous cell of about 72 metal atoms, made self-consistent at the one k-point (¼, ¼, ¼). Each run begins with a rough one in PBEsol, which in a charged cell gives a BRMIX warning, as it starts from neutral atoms. Every run is a single point at a structure that r²SCAN relaxed in our DFT code, in a cell that a learned potential had quenched. A defect's structure is a minimum from a search about one site. It needn't be the lowest there, nor its charge the stable one. The cell has one defect for about 100 O, and a uniform background cancels any charge. Its O are matched to the perfect film's by the least movement, which also names any vacant site, and a distance from the defect is from the nearest of that site and its H. r²SCAN and LAK are meta-GGAs, and HSE06 is a screened hybrid. A quadrupole coupling, as NMR sees it, is C_Q = eQV_zz/h, where V_zz is the largest principal value in size of the electric field gradient at the nucleus, with the atoms at rest and no spin. η is that tensor's asymmetry, from 0 to 1, and near 1 the sign of C_Q means little. Q is 2.85783 for ²H, −25.58 for ¹⁷O, 772 for ¹¹⁵In, 107 for ⁷¹Ga and 122 for ⁶⁷Zn, in mb (Pyykkö, Mol. Phys. 116, 1328, 2018), the last good to 8%. The cores are frozen, so their polarisation is left out. The atoms described are any H, any hydroxyl's O, the nearest metal to any H on metal and, where electrons are trapped, the nearby metal or pair of metals whose spheres gain most s electrons in r²SCAN. Beside an H, those must also match the metals that hold the electrons in our DFT code. If that leaves no O or no metal, the most changed one is added, which is that within 4 Å whose 1s level the defect moves most, up or down. In, Ga and Zn count as bonded to O within 2.65, 2.35 and 2.5 Å, and to H within 2.45, 2.2 and 2.25, and H to O within 1.3. Against PySCF's r²SCAN with all electrons in 11 small molecules, the gradients at In, Ga and Zn were on average 10 to 12% too small with the usual potentials, and 2 to 4% with semicore ones, which free the next s and p shells. With either they were about 4% too small at O, and 3% too large at H. In four cells of amorphous InGaZnO₄, semicore potentials raised In's by 10%, Ga's by 9% and Zn's by 4%. No value here is corrected for that. In five defects' cells with the usual potentials, a cutoff of 600 eV or four k-points moved an element's in r²SCAN by under 1% on average. No larger cell was tried, and no second code has repeated a film. Against seven measured couplings of Zn, Ga and O in crystalline oxides and hydroxides, r²SCAN's median miss was 20%, which misses our bar of 15%, LAK's 20% and HSE06's 18%. r²SCAN's were 20 to 26% too small at three Ga, 43% at the one Zn, and up to 17% too large at three O. With semicore potentials, which we tried afterwards, its median miss was 18%. We found none at In or H, or in a film. Sites with no such form, which can be most of them, give no value. Two sites that lead to one form count once, and a quantity is over those that have it in all its methods. The methods share their atoms, so they can agree on a difference that is only the sample's scatter."], "members": [{"member": "In:Ga:Zn = 1:0:0, cooled at 30 K/ps", "note": "Over 9 values, with a standard error of about 0.40. In 8, the form is shallow in r²SCAN, and may ionise in a larger cell. In 9, the form is of a sort that in HSE06 is almost never as stable as charge +1, except in Ga-rich films with no In. In 1, the form relaxes to another structure in HSE06. In 3, the form lies over another that a wider search found at its site. In 2, the form leaves a lasting rearrangement of the film.", "r²SCAN": 3.34, "LAK": 3.13, "HSE06": 3.52}, {"member": "In:Ga:Zn = 5:0:1, cooled at 30 K/ps", "note": "Over 13 values, with a standard error of about 0.34. In 10, the form is shallow in r²SCAN, and may ionise in a larger cell. In 3, the form lies over another that a wider search found at its site. In 13, the form is of a sort that in HSE06 is almost never as stable as charge +1, except in Ga-rich films with no In. In 4, the form relaxes to another structure in HSE06.", "r²SCAN": 3.06, "LAK": 2.83, "HSE06": 3.26}, {"member": "In:Ga:Zn = 2:0:1, cooled at 30 K/ps", "note": "Over 22 values, with a standard error of about 0.27. In 20, the form is shallow in r²SCAN, and may ionise in a larger cell. In 7, the form leaves a lasting rearrangement of the film. In 22, the form is of a sort that in HSE06 is almost never as stable as charge +1, except in Ga-rich films with no In. In 6, the form relaxes to another structure in HSE06. In 12, the form lies over another that a wider search found at its site.", "r²SCAN": 3.27, "LAK": 3.05, "HSE06": 3.46}, {"member": "In:Ga:Zn = 1:0:1, cooled at 10 K/ps", "note": "Over 18 values, with a standard error of about 0.18. In 17, the form is shallow in r²SCAN, and may ionise in a larger cell. In 18, the form is of a sort that in HSE06 is almost never as stable as charge +1, except in Ga-rich films with no In. In 2, the form relaxes to another structure in HSE06. In 8, the form lies over another that a wider search found at its site.", "r²SCAN": 3.02, "LAK": 2.86, "HSE06": 3.17}, {"member": "In:Ga:Zn = 1:0:2, cooled at 10 K/ps", "note": "Over 24 values, with a standard error of about 0.24. In 22, the form is shallow in r²SCAN, and may ionise in a larger cell. In 24, the form is of a sort that in HSE06 is almost never as stable as charge +1, except in Ga-rich films with no In. In 9, the form lies over another that a wider search found at its site. In 4, the form leaves a lasting rearrangement of the film.", "r²SCAN": 3.04, "LAK": 2.89, "HSE06": 3.17}, {"member": "In:Ga:Zn = 1:0:3, cooled at 30 K/ps", "note": "Over 27 values, with a standard error of about 0.25. In 26, the form is shallow in r²SCAN, and may ionise in a larger cell. In 16, the form lies over another that a wider search found at its site. In 27, the form is of a sort that in HSE06 is almost never as stable as charge +1, except in Ga-rich films with no In. In 1, the form relaxes to another structure in HSE06. In 3, the form leaves a lasting rearrangement of the film.", "r²SCAN": 3.43, "LAK": 3.25, "HSE06": 3.57}, {"member": "In:Ga:Zn = 1:0:5, cooled at 30 K/ps", "note": "Over 19 values, with a standard error of about 0.26. In 16, the form is shallow in r²SCAN, and may ionise in a larger cell. In 19, the form is of a sort that in HSE06 is almost never as stable as charge +1, except in Ga-rich films with no In. In 7, the form lies over another that a wider search found at its site. In 2, the form leaves a lasting rearrangement of the film.", "r²SCAN": 2.46, "LAK": 2.34, "HSE06": 2.54}], "agreement": {"margin": 0.57, "all methods": {"on_each_member's_sign": {"agree": 7, "disagree": 0}, "on_each_pair's_order": {"agree": 3, "disagree": 0, "too_close_to_tell": 18}}, "LAK against r²SCAN": {"on_each_member's_sign": {"agree": 7, "disagree": 0}, "on_each_pair's_order": {"agree": 3, "disagree": 0, "too_close_to_tell": 18}, "mean_difference": -0.181, "mean_absolute_difference_as_percent_of_the_mean_size": 5.9, "mean_absolute_difference_in_changes_between_members_as_percent_of_their_mean_size": null}, "HSE06 against r²SCAN": {"on_each_member's_sign": {"agree": 7, "disagree": 0}, "on_each_pair's_order": {"agree": 5, "disagree": 0, "too_close_to_tell": 16}, "mean_difference": 0.153, "mean_absolute_difference_as_percent_of_the_mean_size": 4.9, "mean_absolute_difference_in_changes_between_members_as_percent_of_their_mean_size": null}}}, {"quantity": "the mean over a film of the size of ⁶⁷Zn's C_Q at the nearest metal to an H on metal at charge +1, in MHz", "methods_and_checks": ["Plane-wave PAW DFT in VASP 6.6.1, with the potentials In_d, Ga_d_GW, Zn, O and H, at 450 eV, in a periodic amorphous cell of about 72 metal atoms, made self-consistent at the one k-point (¼, ¼, ¼). Each run begins with a rough one in PBEsol, which in a charged cell gives a BRMIX warning, as it starts from neutral atoms. Every run is a single point at a structure that r²SCAN relaxed in our DFT code, in a cell that a learned potential had quenched. A defect's structure is a minimum from a search about one site. It needn't be the lowest there, nor its charge the stable one. The cell has one defect for about 100 O, and a uniform background cancels any charge. Its O are matched to the perfect film's by the least movement, which also names any vacant site, and a distance from the defect is from the nearest of that site and its H. r²SCAN and LAK are meta-GGAs, and HSE06 is a screened hybrid. A quadrupole coupling, as NMR sees it, is C_Q = eQV_zz/h, where V_zz is the largest principal value in size of the electric field gradient at the nucleus, with the atoms at rest and no spin. η is that tensor's asymmetry, from 0 to 1, and near 1 the sign of C_Q means little. Q is 2.85783 for ²H, −25.58 for ¹⁷O, 772 for ¹¹⁵In, 107 for ⁷¹Ga and 122 for ⁶⁷Zn, in mb (Pyykkö, Mol. Phys. 116, 1328, 2018), the last good to 8%. The cores are frozen, so their polarisation is left out. The atoms described are any H, any hydroxyl's O, the nearest metal to any H on metal and, where electrons are trapped, the nearby metal or pair of metals whose spheres gain most s electrons in r²SCAN. Beside an H, those must also match the metals that hold the electrons in our DFT code. If that leaves no O or no metal, the most changed one is added, which is that within 4 Å whose 1s level the defect moves most, up or down. In, Ga and Zn count as bonded to O within 2.65, 2.35 and 2.5 Å, and to H within 2.45, 2.2 and 2.25, and H to O within 1.3. Against PySCF's r²SCAN with all electrons in 11 small molecules, the gradients at In, Ga and Zn were on average 10 to 12% too small with the usual potentials, and 2 to 4% with semicore ones, which free the next s and p shells. With either they were about 4% too small at O, and 3% too large at H. In four cells of amorphous InGaZnO₄, semicore potentials raised In's by 10%, Ga's by 9% and Zn's by 4%. No value here is corrected for that. In five defects' cells with the usual potentials, a cutoff of 600 eV or four k-points moved an element's in r²SCAN by under 1% on average. No larger cell was tried, and no second code has repeated a film. Against seven measured couplings of Zn, Ga and O in crystalline oxides and hydroxides, r²SCAN's median miss was 20%, which misses our bar of 15%, LAK's 20% and HSE06's 18%. r²SCAN's were 20 to 26% too small at three Ga, 43% at the one Zn, and up to 17% too large at three O. With semicore potentials, which we tried afterwards, its median miss was 18%. We found none at In or H, or in a film. Sites with no such form, which can be most of them, give no value. Two sites that lead to one form count once, and a quantity is over those that have it in all its methods. The methods share their atoms, so they can agree on a difference that is only the sample's scatter."], "members": [{"member": "In:Ga:Zn = 5:0:1, cooled at 30 K/ps", "note": "Over 7 values, with a standard error of about 1.4. In 2, the form leaves a lasting rearrangement of the film.", "r²SCAN": 16.1, "LAK": 16.4, "HSE06": 16.7}, {"member": "In:Ga:Zn = 2:0:1, cooled at 30 K/ps", "note": "Over 7 values, with a standard error of about 2.9. In 1, the form leaves a lasting rearrangement of the film. In 1, the form lies over another that a wider search found at its site.", "r²SCAN": 24.8, "LAK": 25.1, "HSE06": 25.4}, {"member": "In:Ga:Zn = 1:0:1, cooled at 10 K/ps", "note": "Over 14 values, with a standard error of about 1.9. In 3, the form leaves a lasting rearrangement of the film. In 1, the form relaxes to another structure in HSE06.", "r²SCAN": 19.8, "LAK": 20.0, "HSE06": 20.5}, {"member": "In:Ga:Zn = 1:0:2, cooled at 10 K/ps", "note": "Over 18 values, with a standard error of about 1.5. In 4, the form leaves a lasting rearrangement of the film.", "r²SCAN": 18.6, "LAK": 18.9, "HSE06": 19.2}, {"member": "In:Ga:Zn = 1:0:3, cooled at 30 K/ps", "note": "Over 20 values, with a standard error of about 1.5. In 3, the form leaves a lasting rearrangement of the film. In 1, the form relaxes to another structure in HSE06. In 1, the form lies over another that a wider search found at its site.", "r²SCAN": 17.6, "LAK": 17.9, "HSE06": 18.1}, {"member": "In:Ga:Zn = 1:0:5, cooled at 30 K/ps", "note": "Over 18 values, with a standard error of about 1.2. In 2, the form leaves a lasting rearrangement of the film. In 2, the form lies over another that a wider search found at its site.", "r²SCAN": 16.1, "LAK": 16.3, "HSE06": 16.6}], "agreement": {"margin": 4.0, "all methods": {"on_each_member's_sign": {"agree": 6, "disagree": 0}, "on_each_pair's_order": {"agree": 5, "disagree": 0, "too_close_to_tell": 10}}, "LAK against r²SCAN": {"on_each_member's_sign": {"agree": 6, "disagree": 0}, "on_each_pair's_order": {"agree": 5, "disagree": 0, "too_close_to_tell": 10}, "mean_difference": 0.267, "mean_absolute_difference_as_percent_of_the_mean_size": 1.4, "mean_absolute_difference_in_changes_between_members_as_percent_of_their_mean_size": null}, "HSE06 against r²SCAN": {"on_each_member's_sign": {"agree": 6, "disagree": 0}, "on_each_pair's_order": {"agree": 5, "disagree": 0, "too_close_to_tell": 10}, "mean_difference": 0.583, "mean_absolute_difference_as_percent_of_the_mean_size": 3.1, "mean_absolute_difference_in_changes_between_members_as_percent_of_their_mean_size": null}}}, {"quantity": "the mean over a film of the size of ⁶⁷Zn's C_Q at a metal with a share of the trapped electrons at charge −1 (with two electrons trapped on metals), in MHz", "methods_and_checks": ["Plane-wave PAW DFT in VASP 6.6.1, with the potentials In_d, Ga_d_GW, Zn, O and H, at 450 eV, in a periodic amorphous cell of about 72 metal atoms, made self-consistent at the one k-point (¼, ¼, ¼). Each run begins with a rough one in PBEsol, which in a charged cell gives a BRMIX warning, as it starts from neutral atoms. Every run is a single point at a structure that r²SCAN relaxed in our DFT code, in a cell that a learned potential had quenched. A defect's structure is a minimum from a search about one site. It needn't be the lowest there, nor its charge the stable one. The cell has one defect for about 100 O, and a uniform background cancels any charge. Its O are matched to the perfect film's by the least movement, which also names any vacant site, and a distance from the defect is from the nearest of that site and its H. r²SCAN and LAK are meta-GGAs, and HSE06 is a screened hybrid. A quadrupole coupling, as NMR sees it, is C_Q = eQV_zz/h, where V_zz is the largest principal value in size of the electric field gradient at the nucleus, with the atoms at rest and no spin. η is that tensor's asymmetry, from 0 to 1, and near 1 the sign of C_Q means little. Q is 2.85783 for ²H, −25.58 for ¹⁷O, 772 for ¹¹⁵In, 107 for ⁷¹Ga and 122 for ⁶⁷Zn, in mb (Pyykkö, Mol. Phys. 116, 1328, 2018), the last good to 8%. The cores are frozen, so their polarisation is left out. The atoms described are any H, any hydroxyl's O, the nearest metal to any H on metal and, where electrons are trapped, the nearby metal or pair of metals whose spheres gain most s electrons in r²SCAN. Beside an H, those must also match the metals that hold the electrons in our DFT code. If that leaves no O or no metal, the most changed one is added, which is that within 4 Å whose 1s level the defect moves most, up or down. In, Ga and Zn count as bonded to O within 2.65, 2.35 and 2.5 Å, and to H within 2.45, 2.2 and 2.25, and H to O within 1.3. Against PySCF's r²SCAN with all electrons in 11 small molecules, the gradients at In, Ga and Zn were on average 10 to 12% too small with the usual potentials, and 2 to 4% with semicore ones, which free the next s and p shells. With either they were about 4% too small at O, and 3% too large at H. In four cells of amorphous InGaZnO₄, semicore potentials raised In's by 10%, Ga's by 9% and Zn's by 4%. No value here is corrected for that. In five defects' cells with the usual potentials, a cutoff of 600 eV or four k-points moved an element's in r²SCAN by under 1% on average. No larger cell was tried, and no second code has repeated a film. Against seven measured couplings of Zn, Ga and O in crystalline oxides and hydroxides, r²SCAN's median miss was 20%, which misses our bar of 15%, LAK's 20% and HSE06's 18%. r²SCAN's were 20 to 26% too small at three Ga, 43% at the one Zn, and up to 17% too large at three O. With semicore potentials, which we tried afterwards, its median miss was 18%. We found none at In or H, or in a film. Sites with no such form, which can be most of them, give no value. Two sites that lead to one form count once, and a quantity is over those that have it in all its methods. The methods share their atoms, so they can agree on a difference that is only the sample's scatter."], "members": [{"member": "In:Ga:Zn = 2:0:1, cooled at 30 K/ps", "note": "Over 5 values, with a standard error of about 3.8. In 5, the form is shallow in r²SCAN, and may ionise in a larger cell. In 5, the form is of a sort that in HSE06 is almost never as stable as charge +1, except in Ga-rich films with no In. In 1, the form relaxes to another structure in HSE06. In 4, the form lies over another that a wider search found at its site. In 1, the form leaves a lasting rearrangement of the film.", "r²SCAN": 20.3, "LAK": 20.8, "HSE06": 20.9}, {"member": "In:Ga:Zn = 1:0:1, cooled at 10 K/ps", "note": "Over 7 values, with a standard error of about 4.1. In 6, the form is shallow in r²SCAN, and may ionise in a larger cell. In 7, the form is of a sort that in HSE06 is almost never as stable as charge +1, except in Ga-rich films with no In. In 3, the form lies over another that a wider search found at its site.", "r²SCAN": 20.4, "LAK": 21.0, "HSE06": 21.1}, {"member": "In:Ga:Zn = 1:0:2, cooled at 10 K/ps", "note": "Over 19 values, with a standard error of about 2.9. In 17, the form is shallow in r²SCAN, and may ionise in a larger cell. In 19, the form is of a sort that in HSE06 is almost never as stable as charge +1, except in Ga-rich films with no In. In 2, the form leaves a lasting rearrangement of the film. In 8, the form lies over another that a wider search found at its site.", "r²SCAN": 21.7, "LAK": 22.5, "HSE06": 22.7}, {"member": "In:Ga:Zn = 1:0:3, cooled at 30 K/ps", "note": "Over 25 values, with a standard error of about 2.1. In 23, the form is shallow in r²SCAN, and may ionise in a larger cell. In 25, the form is of a sort that in HSE06 is almost never as stable as charge +1, except in Ga-rich films with no In. In 12, the form lies over another that a wider search found at its site. In 1, the form relaxes to another structure in HSE06. In 2, the form leaves a lasting rearrangement of the film.", "r²SCAN": 26.9, "LAK": 27.8, "HSE06": 27.9}, {"member": "In:Ga:Zn = 1:0:5, cooled at 30 K/ps", "note": "Over 22 values, with a standard error of about 2.3. In 17, the form is shallow in r²SCAN, and may ionise in a larger cell. In 22, the form is of a sort that in HSE06 is almost never as stable as charge +1, except in Ga-rich films with no In. In 10, the form lies over another that a wider search found at its site. In 1, the form leaves a lasting rearrangement of the film."}]}, {"quantity": "the mean over a film of the size of ⁶⁷Zn's C_Q at the nearest metal to an H on metal at charge −1 (with two electrons trapped on metals), in MHz", "methods_and_checks": ["Plane-wave PAW DFT in VASP 6.6.1, with the potentials In_d, Ga_d_GW, Zn, O and H, at 450 eV, in a periodic amorphous cell of about 72 metal atoms, made self-consistent at the one k-point (¼, ¼, ¼). Each run begins with a rough one in PBEsol, which in a charged cell gives a BRMIX warning, as it starts from neutral atoms. Every run is a single point at a structure that r²SCAN relaxed in our DFT code, in a cell that a learned potential had quenched. A defect's structure is a minimum from a search about one site. It needn't be the lowest there, nor its charge the stable one. The cell has one defect for about 100 O, and a uniform background cancels any charge. Its O are matched to the perfect film's by the least movement, which also names any vacant site, and a distance from the defect is from the nearest of that site and its H. r²SCAN and LAK are meta-GGAs, and HSE06 is a screened hybrid. A quadrupole coupling, as NMR sees it, is C_Q = eQV_zz/h, where V_zz is the largest principal value in size of the electric field gradient at the nucleus, with the atoms at rest and no spin. η is that tensor's asymmetry, from 0 to 1, and near 1 the sign of C_Q means little. Q is 2.85783 for ²H, −25.58 for ¹⁷O, 772 for ¹¹⁵In, 107 for ⁷¹Ga and 122 for ⁶⁷Zn, in mb (Pyykkö, Mol. Phys. 116, 1328, 2018), the last good to 8%. The cores are frozen, so their polarisation is left out. The atoms described are any H, any hydroxyl's O, the nearest metal to any H on metal and, where electrons are trapped, the nearby metal or pair of metals whose spheres gain most s electrons in r²SCAN. Beside an H, those must also match the metals that hold the electrons in our DFT code. If that leaves no O or no metal, the most changed one is added, which is that within 4 Å whose 1s level the defect moves most, up or down. In, Ga and Zn count as bonded to O within 2.65, 2.35 and 2.5 Å, and to H within 2.45, 2.2 and 2.25, and H to O within 1.3. Against PySCF's r²SCAN with all electrons in 11 small molecules, the gradients at In, Ga and Zn were on average 10 to 12% too small with the usual potentials, and 2 to 4% with semicore ones, which free the next s and p shells. With either they were about 4% too small at O, and 3% too large at H. In four cells of amorphous InGaZnO₄, semicore potentials raised In's by 10%, Ga's by 9% and Zn's by 4%. No value here is corrected for that. In five defects' cells with the usual potentials, a cutoff of 600 eV or four k-points moved an element's in r²SCAN by under 1% on average. No larger cell was tried, and no second code has repeated a film. Against seven measured couplings of Zn, Ga and O in crystalline oxides and hydroxides, r²SCAN's median miss was 20%, which misses our bar of 15%, LAK's 20% and HSE06's 18%. r²SCAN's were 20 to 26% too small at three Ga, 43% at the one Zn, and up to 17% too large at three O. With semicore potentials, which we tried afterwards, its median miss was 18%. We found none at In or H, or in a film. Sites with no such form, which can be most of them, give no value. Two sites that lead to one form count once, and a quantity is over those that have it in all its methods. The methods share their atoms, so they can agree on a difference that is only the sample's scatter."], "members": [{"member": "In:Ga:Zn = 2:0:1, cooled at 30 K/ps", "note": "Over 8 values, with a standard error of about 2.4. In 6, the form is shallow in r²SCAN, and may ionise in a larger cell. In 8, the form is of a sort that in HSE06 is almost never as stable as charge +1, except in Ga-rich films with no In. In 3, the form relaxes to another structure in HSE06. In 5, the form lies over another that a wider search found at its site. In 3, the form leaves a lasting rearrangement of the film.", "r²SCAN": 19.0, "LAK": 19.3, "HSE06": 19.4}, {"member": "In:Ga:Zn = 1:0:1, cooled at 10 K/ps", "note": "Over 12 values, with a standard error of about 3.9. In 11, the form is shallow in r²SCAN, and may ionise in a larger cell. In 5, the form lies over another that a wider search found at its site. In 12, the form is of a sort that in HSE06 is almost never as stable as charge +1, except in Ga-rich films with no In. In 1, the form relaxes to another structure in HSE06.", "r²SCAN": 22.5, "LAK": 22.9, "HSE06": 23.1}, {"member": "In:Ga:Zn = 1:0:2, cooled at 10 K/ps", "note": "Over 23 values, with a standard error of about 0.9. In 21, the form is shallow in r²SCAN, and may ionise in a larger cell. In 23, the form is of a sort that in HSE06 is almost never as stable as charge +1, except in Ga-rich films with no In. In 8, the form lies over another that a wider search found at its site. In 4, the form leaves a lasting rearrangement of the film.", "r²SCAN": 16.4, "LAK": 16.8, "HSE06": 16.9}, {"member": "In:Ga:Zn = 1:0:3, cooled at 30 K/ps", "note": "Over 23 values, with a standard error of about 1.3. In 22, the form is shallow in r²SCAN, and may ionise in a larger cell. In 23, the form is of a sort that in HSE06 is almost never as stable as charge +1, except in Ga-rich films with no In. In 13, the form lies over another that a wider search found at its site. In 1, the form relaxes to another structure in HSE06. In 2, the form leaves a lasting rearrangement of the film.", "r²SCAN": 20.7, "LAK": 21.1, "HSE06": 21.4}, {"member": "In:Ga:Zn = 1:0:5, cooled at 30 K/ps", "note": "Over 16 values, with a standard error of about 2.1. In 14, the form is shallow in r²SCAN, and may ionise in a larger cell. In 16, the form is of a sort that in HSE06 is almost never as stable as charge +1, except in Ga-rich films with no In. In 5, the form lies over another that a wider search found at its site. In 2, the form leaves a lasting rearrangement of the film.", "r²SCAN": 17.4, "LAK": 17.7, "HSE06": 18.0}], "agreement": {"margin": 5.5, "all methods": {"on_each_member's_sign": {"agree": 5, "disagree": 0}, "on_each_pair's_order": {"agree": 1, "disagree": 0, "too_close_to_tell": 9}}, "LAK against r²SCAN": {"on_each_member's_sign": {"agree": 5, "disagree": 0}, "on_each_pair's_order": {"agree": 1, "disagree": 0, "too_close_to_tell": 9}, "mean_difference": 0.36, "mean_absolute_difference_as_percent_of_the_mean_size": 1.9, "mean_absolute_difference_in_changes_between_members_as_percent_of_their_mean_size": null}, "HSE06 against r²SCAN": {"on_each_member's_sign": {"agree": 5, "disagree": 0}, "on_each_pair's_order": {"agree": 1, "disagree": 0, "too_close_to_tell": 9}, "mean_difference": 0.56, "mean_absolute_difference_as_percent_of_the_mean_size": 2.9, "mean_absolute_difference_in_changes_between_members_as_percent_of_their_mean_size": null}}}]}